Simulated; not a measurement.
{"formula": "Mg3Rh13", "space_group": "Amm2", "property": "relaxed structure and formation energy", "method": {"name": "r²SCAN", "program": "dft", "known_error": "On alloys and other crystals with few anions or none in our tests, it missed measured formation enthalpies by 0.05 eV per atom and volumes by 1.5% on average. Its competing phases and elements may have used any of our builds. Put on one zero, their energies agreed within 0.13 meV per atom in nine of ten, but about one magnetic run in fifty ended in another state."}, "notes": ["A learned potential took the relaxation's first steps, and DFT finished it. No distortion of lower symmetry was looked for, except any that an order of spins or orbitals brings, so the crystal may be unstable against one.", "The hull is built from a list of measured and predicted phases of these elements, in the same method. Most of those were relaxed by a learned potential and then loosely by DFT, which in a few left the potential's cell as it was.", "In our tests the cohesive energies of 22 transition metals missed by 0.4 eV per atom on average, and a compound carries its elements' errors in proportion.", "The states at the Fermi level are averaged over about 0.1 eV.", "A label such as Mg1 counts that element's sites, in the structure's order.", "The formation energy is relative to hcp Mg and fcc Rh.", "Our list of phases has no other structure of this formula, so none was compared.", "The calculation leaves out spin–orbit coupling, which is strong on Rh, and can change or remove the moments, and with them the order and any gap."], "caution": "Some of these results are doubtful; see the notes after them.", "structure": {"cell": {"a": 5.465, "b": 8.747, "c": 9.484}, "sites": [["Mg", "2a", 0, 0, 0], ["Mg", "4c", 0.2541, 0, 0.2668], ["Rh", "2a", 0, 0, 0.5156], ["Rh", "2b", 0.5, 0, 0.0105], ["Rh", "2b", 0.5, 0, 0.509], ["Rh", "4c", 0.2539, 0, 0.7587], ["Rh", "4d", 0, 0.2493, 0.3457], ["Rh", "4e", 0.5, 0.2434, 0.8487], ["Rh", "8f", 0.2521, 0.247, 0.5946]], "relaxed_in": "r²SCAN", "before_relaxation": {"source": "a calculated one from the Alexandria database", "space_group": "Amm2", "cell": {"a": 5.516, "b": 8.836, "c": 9.562}, "sites": [["Mg", "2a", 0, 0, 0], ["Mg", "4c", 0.2537, 0, 0.2668], ["Rh", "2a", 0, 0, 0.517], ["Rh", "2b", 0.5, 0, 0.0078], ["Rh", "2b", 0.5, 0, 0.509], ["Rh", "4c", 0.2542, 0, 0.7591], ["Rh", "4d", 0, 0.2488, 0.3461], ["Rh", "4e", 0.5, 0.2448, 0.8485], ["Rh", "8f", 0.2522, 0.2492, 0.5945]]}}, "values": {"formation_energy_eV_per_atom": -0.135, "energy_above_hull_meV_per_atom": 74, "cohesive_energy_eV_per_atom": 4.88, "band_gap_eV": 0.0, "states_at_fermi_level_per_eV_per_atom": 1.1, "unenhanced_sommerfeld_coefficient_mJ_per_K2_per_mol_of_atoms": 2.59, "density_g_per_cm3": 10.33, "volume_Å3_per_atom": 14.17, "magnetic_order": "ferromagnetic", "kind_of_order_is_decided_in_this_method": false, "net_moment_μB_per_formula_unit": 4.56, "dimensions_of_bonding": 3, "is_polar": true, "nearest_neighbours_Å": {"Rh–Rh": 2.62, "Mg–Rh": 2.64}, "neighbours": {"Mg1": "10 Rh at 2.64 to 2.76 Å and 2 Mg at 2.89 Å [anticuboctahedron]", "Mg2": "9 Rh at 2.66 to 2.78 Å and 3 Mg (1 at 2.69, 1 at 2.78 and 1 at 2.89 Å) [anticuboctahedron]", "Rh1, Rh3, Rh6 and Rh7": "10 Rh at 2.62 to 2.76 Å and 2 Mg at 2.66 to 2.76 Å [anticuboctahedron]", "Rh2": "8 Rh (2 at 2.62, 4 at 2.71 and 2 at 2.74 Å) and 4 Mg (2 at 2.73 and 2 at 2.78 Å) [anticuboctahedron]", "Rh4": "11 Rh at 2.66 to 2.77 Å and 1 Mg at 2.68 Å [anticuboctahedron]", "Rh5": "3 Mg (1 at 2.64 and 2 at 2.69 Å) and 9 Rh at 2.71 to 2.75 Å [anticuboctahedron]"}, "lowest_mixture_of_other_formulas": [{"formula": "MgRh7", "space_group": "Fm-3m", "share_of_atoms": 0.5, "formation_energy_eV_per_atom": -0.15, "structure_is_from": "Alexandria"}, {"formula": "MgRh3", "space_group": "Imm2", "share_of_atoms": 0.5, "formation_energy_eV_per_atom": -0.267, "structure_is_from": "the Materials Project"}], "energy_above_that_mixture_meV_per_atom": 74}, "notes_on_the_results": {"notes": ["The magnetic order is undecided, since the lowest states are too close to rank with confidence. DFT often gives a metal weak moments that the real one lacks, so this one's may not be real."]}, "run_times": {"relaxation_and_ground_state": ["The learned potential PET-MAD, first guess at the structure, which DFT may not use (16 atoms): 14 s on 4 vCPUs (AMD EPYC).", "r²SCAN single point, 2 runs (16 atoms): 10 s (144 k-points, light settings) and 28 s (48 k-points, spin-polarised) on 4 vCPUs.", "r²SCAN single point, 59 runs: from 8 s (16 atoms, 144 k-points, spin-polarised, light settings) to 2.1 min (32 atoms, 224 k-points, spin-polarised) on 16 vCPUs, summing to 35 min.", "r²SCAN relaxation, 4 runs: from 34 s (16 atoms, 180 k-points, 5 steps) to 4.6 min (32 atoms, 224 k-points, spin-polarised, 5 steps) on 16 vCPUs (Intel Xeon), summing to 7.5 min.", "r²SCAN single point, 9 runs (16 atoms, 144 k-points, spin-polarised, light settings): 25 s to 6.8 min each on 16 vCPUs, summing to 26 min.", "r²SCAN single point with band energies (16 atoms, 448 k-points, bands at 171 k-points, spin-polarised): 2.6 min on 16 vCPUs (Intel Xeon).", "Together these used 19 vCPU-hours."]}}